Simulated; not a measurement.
{"formula": "Li8Sb2S", "space_group": "Immm", "property": "Bader charges", "method": {"name": "r²SCAN, with Bader's analysis of the density", "program": "our DFT code", "known_error": "In our tests on over 100 crystals, our DFT code's and VASP's mean charges of an element differed by 0.01 e in the median, and by about 0.3 e at most, in perchlorates, where our DFT code's match a calculation with all the electrons."}, "notes": ["A Bader charge is not an oxidation state: in a salt it's usually smaller, and in an alloy it also counts how the atoms share the space.", "Our own script averages the atoms' charges, and gives any maximum of the density on a bond between two like atoms of a non-metal or metalloid to those atoms.", "The values leave out spin–orbit coupling."], "caution": "The crystal's structure or ground state is in some doubt; see the notes after the results.", "structure": {"cell": {"a": 4.619, "b": 5.983, "c": 14.077}, "sites": [["Li", "4g", 0, 0.2463, 0], ["Li", "4i", 0, 0, 0.2082], ["Li", "8l", 0, 0.2527, 0.3651], ["Sb", "4j", 0.5, 0, 0.3285], ["S", "2b", 0, 0.5, 0.5]], "relaxed_in": "r²SCAN", "starting_structure": "a calculated one from the Alexandria database"}, "values": {"mean_charges_e": {"Li": 0.87, "Sb": -2.54, "S": -1.86}, "mean_basin_volumes_Å3": {"Li": 4.0, "Sb": 59.9, "S": 43.1}}, "ground_state": {"method": "r²SCAN", "program": "our DFT code", "energy_above_hull_meV_per_atom": 51, "magnetic_order": "none"}, "notes_on_the_results": {"notes": ["The remaining notes are on the crystal's structure and ground state.", "Learned potentials relaxed some other structures of this formula and put them higher, and DFT didn't calculate them, so one may still be lower.", "Without spin–orbit coupling, a narrow gap in r²SCAN of a compound of Sb, Te, Hg or Tl can be too wide as well as too narrow."]}, "run_times": {"this_property": ["Our DFT code, r²SCAN single point with Bader charges (11 atoms, 200 k-points): 20 s on 4 vCPUs (Intel Xeon)."]}}